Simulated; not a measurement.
{"series": "TaCl3*, on the clean faces of conductors", "what_changes": "the face", "about": "These values are gathered from the members' own records, and the series may have further members that aren't given here. A pair of members is compared in the methods that have both. The methods disagree on it if two put it in opposite orders, each by more than any stated margin, and it's otherwise too close to tell if one is within that margin. Signs are counted likewise. A percentage is null where the mean size is within the margin. Agreement between methods doesn't show that they're right.", "quantities": [{"quantity": "the energy of TaCl3(g) → TaCl3*, in eV", "methods_and_checks": ["Plane-wave PAW DFT. rev-vdW-DF2 made the structures and vibrations, from starts that learned potentials proposed, and r²SCAN+rVV10, optB88-vdW and RPBE are single points on those structures. optB88-vdW is close kin to rev-vdW-DF2, so their agreement shows little, and RPBE has no dispersion, so it binds large fragments too weakly. A star marks what is adsorbed. Each fragment is alone in its cell on a clean face, where a film that grows is crowded and rough. Energies are electronic, with no zero-point energy unless they say so. Against 9 binding energies of H, O and small molecules on Ru, Rh and Ir, derived from measurements, the mean absolute error was 0.33 eV (29% of the mean size) in rev-vdW-DF2, 0.49 (43%) in r²SCAN+rVV10, 0.33 (29%) in optB88-vdW and 0.29 (25%) in RPBE. In rev-vdW-DF2, all of them were too strong. RPBE's error is mostly that of NH₃ and two alkanes, which it binds too weakly or not at all. In rev-vdW-DF2, 7 differences between them of over 0.2 eV (0.61 on average) were 25% off, and 100% had the right sign. So rev-vdW-DF2 missed our pass mark (0.2 eV and 25%, with differences under 50% off and 85% right in sign). Trends between faces are barely tested. No measured case had a halogen, a precursor or a large ligand, or was on Mo or a compound. In all 26 whole reactions that were checked against tabulated enthalpies (of metal halides, carbonyls and RuO₄), all four methods put the way from the gaseous precursor to the film too far uphill, by a mean 1.6 to 1.9 eV a molecule (47% to 57% of the mean size). Their spread doesn't show this error, and how it's shared among the steps is unknown."], "members": [{"member": "Al₃Ta(110)", "note": "Each method takes the free molecule at its own lowest spin, with 0 unpaired electrons in rev-vdW-DF2, but 2 in RPBE. On the surface they all began from rev-vdW-DF2's spin, so one that favours another may bind it too weakly, by up to several tenths of an eV.", "rev-vdW-DF2": -3.96, "r²SCAN+rVV10": -3.9, "optB88-vdW": -3.91, "RPBE": -2.79}, {"member": "TaSi₂(10-12)", "note": "It moves distant atoms of the slab by up to 0.94 Å, so its energy may include a change of the face itself. Each method takes the free molecule at its own lowest spin, with 0 unpaired electrons in rev-vdW-DF2, but 2 in RPBE. On the surface they all began from rev-vdW-DF2's spin, so one that favours another may bind it too weakly, by up to several tenths of an eV.", "rev-vdW-DF2": -4.31, "r²SCAN+rVV10": -4.47, "optB88-vdW": -4.19, "RPBE": -2.97}, {"member": "ε-TaN(10-11)", "note": "Each method takes the free molecule at its own lowest spin, with 0 unpaired electrons in rev-vdW-DF2, but 2 in RPBE. On the surface they all began from rev-vdW-DF2's spin, so one that favours another may bind it too weakly, by up to several tenths of an eV.", "rev-vdW-DF2": -5.68, "r²SCAN+rVV10": -5.88, "optB88-vdW": -5.71, "RPBE": -4.17}], "agreement": {"margin": 0.05, "all methods but RPBE": {"on_each_member's_sign": {"agree": 3, "disagree": 0}, "on_each_pair's_order": {"agree": 3, "disagree": 0}}, "all methods": {"on_each_member's_sign": {"agree": 3, "disagree": 0}, "on_each_pair's_order": {"agree": 3, "disagree": 0}}, "r²SCAN+rVV10 against rev-vdW-DF2": {"on_each_member's_sign": {"agree": 3, "disagree": 0}, "on_each_pair's_order": {"agree": 3, "disagree": 0}, "mean_difference": -0.1, "mean_absolute_difference_as_percent_of_the_mean_size": 3.0, "mean_absolute_difference_in_changes_between_members_as_percent_of_their_mean_size": 15.1}, "optB88-vdW against rev-vdW-DF2": {"on_each_member's_sign": {"agree": 3, "disagree": 0}, "on_each_pair's_order": {"agree": 3, "disagree": 0}, "mean_difference": 0.0467, "mean_absolute_difference_as_percent_of_the_mean_size": 1.4, "mean_absolute_difference_in_changes_between_members_as_percent_of_their_mean_size": 8.7}, "RPBE against rev-vdW-DF2": {"on_each_member's_sign": {"agree": 3, "disagree": 0}, "on_each_pair's_order": {"agree": 3, "disagree": 0}, "mean_difference": 1.34, "mean_absolute_difference_as_percent_of_the_mean_size": 28.8, "mean_absolute_difference_in_changes_between_members_as_percent_of_their_mean_size": 19.8}}}]}